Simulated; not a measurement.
{"formula": "Fe2Ni7", "space_group": "P-62m", "property": "plasma frequency and Fermi velocity", "method": {"name": "r²SCAN", "program": "The DFT code and BoltzTraP2 26.3.1", "known_error": "In our tests on 28 metals, its plasma frequencies missed the measured ones by 13% in the median and were mostly too high, most of all in the magnets Fe and FeSn, at 1.7 and 2.6 times the measured."}, "notes": ["BoltzTraP2 interpolated the bands from 196 irreducible k-points. The sums over the Fermi surface are at 300 K, without spin–orbit coupling. The plasma frequency is Drude's, unscreened. All electrons are taken to have one mean free path λ, which isn't calculated. Correlations that make electrons heavier are left out.", "These are the figures of the magnetic order that is given, and can change much with that order.", "The remaining notes are on the crystal's structure and ground state.", "r²SCAN puts the magnetic metals Cr, Fe and Co too low in energy beside many of their compounds, so one that has been made can seem unstable, most of all where that element is among its competing phases.", "r²SCAN can give a metal moments that are too large, or that the real one lacks, and can choose the wrong order."], "caution": "The crystal's structure or ground state is in some doubt; see the notes after the results.", "structure": {"cell": {"a": 6.796, "c": 2.443}, "sites": [["Fe", "2c", "1/3", "2/3", 0], ["Ni", "1b", 0, 0, 0.5], ["Ni", "3f", 0.3059, 0, 0], ["Ni", "3g", 0.6418, 0, 0.5]], "relaxed_in": "r²SCAN", "starting_structure": "a calculated one from the Alexandria database"}, "values": {"plasma_frequency_eV": 5.73, "rms_fermi_velocity_1e5_m_per_s": 4.17, "resistivity_times_mean_free_path_1e-16_ohm_m2": 8.44, "lowest_plasma_frequency_eV": 5.05, "highest_plasma_frequency_eV": 6.9, "resistivity_times_mean_free_path_along_best_axis_1e-16_ohm_m2": 4.66, "resistivity_times_mean_free_path_along_worst_axis_1e-16_ohm_m2": 14.2, "spin_polarisation_of_current_percent": 64}, "ground_state": {"method": "r²SCAN", "program": "dft", "energy_above_hull_meV_per_atom": 110, "magnetic_order": "ferromagnetic"}, "notes_on_the_results": {"notes": ["The plasma frequency is 5.05 eV in the ab plane and 6.90 along c, with a root mean square of 5.73.", "The resistivity times λ is 14.2 × 10⁻¹⁶ Ω m² in the ab plane and 4.66 along c, with a harmonic mean of 8.44.", "The mean plasma frequency is 5.20 eV for the majority spin and 2.42 eV for the minority spin, which add in squares. In these sums the two spins have 0.15 and 0.64 states per eV and atom, with root-mean-square velocities of 8.76 and 1.95 × 10⁵ m/s. With one relaxation time, the current's spin polarisation is 64%, in favour of the majority spin.", "The remaining notes are on the crystal's structure and ground state.", "Another structure of this formula, one from Alexandria in space group P-31m, lies 31 meV per atom below the crystal."]}, "run_times": {"this_property": ["r²SCAN single point with band energies, 3 runs (9 atoms, 1,280 k-points, spin-polarised): from 26 s (bands at 80 k-points) to 34 s (bands at 320 k-points) on 16 vCPUs (AMD EPYC), summing to 91 s.", "BoltzTraP2, band interpolation and Boltzmann transport, 2 runs (9 atoms, 21 bands): 40 s (80 irreducible k-points) and 44 s (196 irreducible k-points) on 4 vCPUs (Intel Xeon).", "Together these used 30 vCPU-minutes."]}}